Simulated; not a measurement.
{"formula": "Sr2ScP2", "space_group": "Ibam", "property": "orbital make-up of the electronic states", "method": {"name": "r²SCAN+rVV10, with Löwdin's projections of the states", "program": "our DFT code", "known_error": "In our tests on 61 crystals, our DFT code and VASP agreed within 0.05 eV on a centre and 1 point on a share nine times in ten, but another choice of orbitals often changes a share by 10 to 60% of itself, and typically moves a centre by 0.1 eV, or by 0.3 for an early metal's d and 0.7 for a metal's p."}, "notes": ["Our DFT code projects the states on free atoms' orbitals, made orthogonal by Löwdin's method, and our own script averages over energy, so counts and shares are approximate.", "A shell's centre is the mean energy of the middle 80% of its filled states, over all its element's atoms, and its marks are the means around their 10% and 90% points. Its count includes its share of the bonds, so a formally empty shell has one too.", "Energies are from the Fermi level, and states are counted down to −17 eV. A shell may have gaps between its marks, so its centre is a mean and needn't be a level. Weight in a distant band can pull a mark far out, and the centre too.", "Densities of states are of both spins, and are converged to about 5%, except beside narrow peaks and in dips. Those at the Fermi level are averaged over about 0.1 eV, so beside a steep edge they take in its tail.", "The rest of the states lies in shells that aren't named, such as most elements' outer s, or in no orbital, as between the atoms. Most metals' empty p shells aren't projected on, so their neighbours' counts and shares take in part of that weight.", "The empty d shell of Sr is projected on for the shares, and not for the counts.", "The d shells of Sr and Sc are wide enough to take in part of the neighbours' states, so their weight in the filled states and at the Fermi level can be too high.", "The remaining notes are on the crystal's structure and ground state.", "r²SCAN+rVV10 can give a metal moments that are too large, or that the real one lacks, and can choose the wrong order."], "values": {"filled_shells": {"Sc 3d": {"electrons_per_atom": 2.0, "centre_eV": -2.4, "lower_mark_eV": null, "upper_mark_eV": -0.2}, "P 3p": {"electrons_per_atom": 4.6, "centre_eV": -3.14, "lower_mark_eV": -4.1, "upper_mark_eV": -2.5}}, "states_at_the_fermi_level_per_eV_per_atom": 0.29, "mean_states_per_eV_per_atom_in_ranges_from_the_fermi_level": {"−1.5 to 0 eV": 0.13, "−0.3 to 0 eV": 0.29, "0 to 0.3 eV": 0.67, "0 to 1.5 eV": 0.82}, "shares_at_the_fermi_level_percent": {"Sc 3d": 48, "Sr 4d": 37, "P 3p": 4, "the rest": 12}, "states_at_the_fermi_level_per_eV_per_atom_of_its_element": {"Sr 4d": 0.27, "Sc 3d": 0.7, "P 3p": 0.026}}, "structure": {"cell": {"a": 7.147, "b": 12.171, "c": 6.272}, "sites": [["Sr", "8j", 0.1544, 0.3518, 0], ["Sc", "4a", 0, 0, 0.25], ["P", "8j", 0.2289, 0.1076, 0]], "relaxed_in": "r²SCAN+rVV10", "starting_structure": "a calculated one from the Alexandria database"}, "ground_state": {"method": "r²SCAN+rVV10", "program": "our DFT code", "energy_above_hull_meV_per_atom": 93, "magnetic_order": "antiferromagnetic"}, "notes_on_the_results": {"notes": ["Part of Sc 3d lies far down, among the s bands, which pull its lower mark down to −6.6 eV, so that isn't given as a value.", "Within 1.5 eV of the Fermi level the density of states, per eV and atom and averaged over about 0.1 eV, is highest (1.01) at +0.85 eV. Unaveraged, it is under 0.002, as in a gap or a very light band, from about −1.78 to −0.63 eV."]}, "run_times": {"this_property": ["Our DFT code, r²SCAN+rVV10 single point with density of states, 2 runs (20 atoms, 90 k-points, 594-point k-mesh for the density of states, spin-polarised): 63 to 75 s each on 16 vCPUs (AMD EPYC).", "Of these, the runs added for the analysis of the shells (methods run: r²SCAN+rVV10) used 17 vCPU-minutes.", "Of these, the runs added for the analysis of the Fermi level (methods run: r²SCAN+rVV10) used 20 vCPU-minutes.", "A calculation may also rest on runs that weren't added for it."]}}